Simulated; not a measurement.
{"material": "amorphous WO₃", "defect": "P in place of O", "method": "These results are calculated by density functional theory, in the hybrid HSE06 unless a key names another functional. The film is modelled by 6 periodic cells, with no surface, which were chosen from 7 for a low energy and a wide gap. First the learned potential PET-MAD-S 1.6 quenched them from the melt at about 70 K/ps, with springs to keep hot anions from pairing. r²SCAN then aged each by keeping whichever of over 100 local disturbances lowered it, and r²SCAN+rVV10 relaxed it to zero stress. Plain r²SCAN then relaxed its atoms once more. Each site is a random O atom of a cell. The film only relaxes about the defect, and isn't melted or annealed with it, so an impurity that was there during growth may be bonded otherwise. Our plane-wave PAW DFT code relaxed each charge at fixed volume and spin, first in r²SCAN (500 eV) from distorted starts and from the neighbouring charges' structures, and then in HSE06 (450 eV) from the best of those, at Γ. Spin–orbit coupling and zero-point motion are left out. Charged cells have Kumagai and Oba's correction, and vertical levels that of Gake et al., both in our own code, with the film's dielectric constants from perturbation theory in r²SCAN, at Γ in one to three of its cells.", "known_error": "In our tests, mostly on vacancies, H and main-group guests in oxides and nitrides, a site's thermodynamic level in HSE06 moved by 0.05 eV in VASP at the same structures (root mean square), by 0.2 in a cell four times as large, and by 0.2 with 60% more starts, which moved a mean of six sites by 0.1. Most hardly moved, and a few by 1 eV or more. Those starts moved HSE06's vertical levels by 0.4 eV, and formation energies in both HSE06 and r²SCAN by 0.2, apart from two sites in Si₃N₄. Where we compared them, HSE06's gaps of such cells lay from about 1.5 eV under measured ones (SiO₂ and AlN) to about 1 over (Nb₂O₅), so whether a level near an edge is in a real film's gap isn't settled.", "check_against_measurements": "In HSE06, eleven vertical levels in amorphous oxides were 0.9 eV from measured absorption, photoemission and detrapping energies (root mean square), which misses our bar of 0.6, though an absorption also has the attraction that these leave out. The error in a change was 1.2 eV, against 2.1 for predicting none. HSE06's thermodynamic levels in two silicate glasses failed against redox potentials in melts: under 80% of pairs were in order, and changes were worse than predicting none. A melt compensates each charge and these cells don't, and the errors follow the defect's charge, by about 1 eV for each unit.", "definitions": "A level is the Fermi level at which two relaxed charges are equal in energy, whatever barrier lies between them. A vertical level keeps the atoms of its first charge, and has no attraction between electron and hole. Each method's edges are its own highest filled and lowest empty levels of the same cell with nothing added. They can be tail states, and they and the film's own traps can lie on the miscoordinated atoms that a fast quench leaves. U is the level at which a charge gains an electron less that at which it loses one. It is given only at sites where every carrier is on or beside the defect, so its mean needn't be the difference of the mean levels. A carrier counts as spread if under about half of it lies in a sphere of 15 atoms' volume. So small a cell can't hold a shallow, hydrogen-like state. A state with no unpaired electron is spin-restricted. Each method has its own state of each charge, which is the lowest that it found, except that one with a spread carrier has to be 0.7 eV lower to count, and one with a carrier trapped elsewhere 0.5 eV. Charges that weren't tried can be lower, as the film itself can trap further carriers. A bond is any contact within 0.45 Å of the covalent radii's sum that no third atom bridges at over 80°. Formation energies have the Fermi level at the method's own valence edge, and exchange atoms with black P and O₂ molecules. They leave out what the glass itself gained, where undoing the defect shows a gain. An atom's spin or share is that in its Voronoi cell.", "charges_tried": ["+1", "0", "−1"], "site": "3 of 6", "place_angstrom": [6.2, 11.68, 1.29], "bonds_of_the_O_that_was_there_in_r2scan": "W at 1.80, W at 2.05 Å", "the_host_cells_atoms_by_number_of_bonds_in_r2scan": {"O": {"1": 17, "2": 60, "3": 4}, "W": {"5": 13, "6": 14}}, "structure_before_relaxing_made_from_the_r2scan_host": {"lattice_angstrom": [[13.076, 2.743, 0.456], [2.852, 10.944, 2.184], [0.395, 2.059, 14.539]], "positions_angstrom": {"O1": [8.55, 12.13, 15.22], "O2": [10.51, 5.98, 4.17], "O3": [5.85, 3.83, 6.12], "O4": [2.91, 10.72, 3.11], "O5": [12.76, 9.62, 3.88], "O6": [4.72, 9.64, 12.73], "O7": [7.08, 9.39, 11.33], "O8": [12.87, 6.83, 3.3], "O9": [10.05, 4.89, 6.62], "O10": [13.39, 7.77, 11.85], "O11": [3.62, 7.99, 7.64], "O12": [4.78, 4.95, 12.53], "O13": [14.14, 7.93, 5.31], "O14": [7.73, 2.81, 4.44], "O15": [4.32, 8.75, 2.22], "O16": [5.36, 11.27, 7.78], "O17": [4.28, 4.92, 7.91], "O18": [10.1, 7.51, 7.58], "O19": [7.68, 4.61, 8.01], "O20": [5.98, 8.4, 14.82], "O21": [10.49, 11.22, 4.57], "O22": [10.87, 10.92, 14.27], "O23": [13.02, 7.49, 15.55], "O24": [7.53, 10.27, 8.55], "O25": [10.71, 8.49, 5.16], "O26": [15.04, 8.64, 7.47], "O27": [14.76, 5.8, 6.96], "O28": [2.77, 11.97, 0.78], "O29": [8.43, 6.86, 5.55], "O30": [8.42, 12.11, 6.99], "O31": [10.35, 10.4, 7.93], "O32": [9.4, 5.57, 13.91], "O33": [11.16, 7.65, 13.64], "O34": [6.84, 6.98, 10.2], "O35": [11.23, 9.99, 1.83], "O36": [4.05, 6.64, 10.38], "O37": [4.61, 10.13, 0.04], "O38": [5.66, 3.57, 2.86], "O39": [11.34, 9.56, 16.38], "O40": [10.44, 7.19, 16.1], "O41": [0.83, 9.67, 4.92], "O42": [7.0, 10.67, 13.68], "O43": [9.21, 9.17, 3.04], "O44": [5.45, 9.0, 9.21], "O45": [8.83, 9.38, 15.59], "O46": [13.3, 12.42, 14.07], "O47": [3.81, 6.3, 5.14], "O48": [15.44, 7.12, 3.03], "O49": [1.76, 12.27, 4.91], "O50": [2.87, 2.23, 1.25], "O51": [5.73, 6.54, 6.66], "O52": [5.84, 4.56, 9.98], "O53": [6.24, 2.3, 8.39], "O54": [7.56, 7.81, 7.87], "O55": [4.88, 6.03, 2.67], "O56": [3.48, 8.89, 4.68], "O57": [11.6, 9.11, 10.33], "O58": [13.94, 6.94, 9.09], "O59": [14.42, 9.64, 10.0], "O60": [1.92, 9.33, 0.82], "O61": [5.92, 7.24, 12.45], "O62": [7.08, 13.35, 13.02], "O63": [12.45, 8.51, 8.16], "O64": [5.74, 9.25, 6.57], "O65": [8.31, 8.07, 13.43], "O66": [9.14, 8.62, 9.79], "O67": [13.09, 9.58, 13.94], "O68": [2.41, 6.97, 3.1], "O69": [7.97, 9.53, 5.87], "O70": [7.37, 4.7, 1.19], "O71": [2.16, 5.14, 13.46], "O72": [14.06, 10.79, 16.21], "O73": [3.77, 3.1, 4.56], "O74": [3.19, 10.45, 9.34], "O75": [5.96, 7.81, 4.36], "O76": [6.43, 11.79, 5.38], "O77": [2.98, 10.42, 6.64], "O78": [14.33, 4.87, 4.31], "O79": [12.19, 6.49, 6.43], "O80": [4.96, 5.92, 14.9], "W81": [13.32, 8.36, 10.1], "W82": [6.05, 2.9, 4.58], "W83": [6.25, 8.97, 13.02], "W84": [6.11, 3.97, 8.11], "W85": [6.86, 12.35, 14.35], "W86": [5.43, 5.96, 11.06], "W87": [10.3, 6.44, 6.01], "W88": [4.3, 7.65, 3.67], "W89": [3.29, 2.5, -0.5], "W90": [7.25, 8.71, 9.65], "W91": [13.79, 7.16, 7.08], "W92": [2.29, 10.52, 4.94], "W93": [5.59, 4.89, 1.45], "W94": [12.93, 7.74, 13.76], "W95": [9.77, 10.81, 15.77], "W96": [3.7, 6.34, 6.94], "W97": [1.13, 5.73, 3.07], "W98": [10.63, 8.91, 8.68], "W99": [15.82, 5.36, 3.66], "W100": [10.87, 9.71, 3.89], "W101": [6.96, 7.74, 6.19], "W102": [11.5, 5.9, 2.62], "W103": [9.32, 7.13, 14.56], "W104": [7.03, 10.77, 6.8], "W105": [12.69, 11.17, 15.01], "W106": [3.22, 10.26, 1.34], "W107": [4.17, 9.89, 8.09], "P108": [6.2, 11.68, 1.29]}}, "gap_in_hse06_ev": 3.6, "gap_in_r2scan_ev": 2.44, "levels": [{"charges": "+1/0", "above_valence_edge_in_hse06_ev": 2.99, "below_conduction_edge_in_hse06_ev": 0.61, "above_valence_edge_in_r2scan_ev": 1.97}, {"charges": "0/−1", "above_valence_edge_in_hse06_ev": 2.28, "below_conduction_edge_in_hse06_ev": 1.31, "above_valence_edge_in_r2scan_ev": 1.39}, {"charges": "+1/−1", "above_valence_edge_in_hse06_ev": 2.63, "below_conduction_edge_in_hse06_ev": 0.96, "above_valence_edge_in_r2scan_ev": 1.68}], "vertical_levels": [{"from_charge": "0", "to_charge": "+1", "above_valence_edge_in_hse06_ev": 0.35, "below_conduction_edge_in_hse06_ev": 3.25}, {"from_charge": "0", "to_charge": "−1", "above_valence_edge_in_hse06_ev": 3.28, "below_conduction_edge_in_hse06_ev": 0.31}, {"from_charge": "−1", "to_charge": "0", "above_valence_edge_in_hse06_ev": 1.3, "below_conduction_edge_in_hse06_ev": 2.3}], "u_by_charge_in_hse06_ev": {"0": -0.7}, "states_in_hse06": [{"charge": "+1", "unpaired_electrons": 0, "carriers": "on or beside the defect", "lowest_of_the_charges_tried_at_fermi_levels": "below 2.63 eV", "formation_energy_in_r2scan_ev": 3.14, "correction_included_in_hse06_ev": 0.1, "bonds_of_the_added_P": "O at 1.69, W at 2.49 Å", "new_bonds_between_anions": ["O1–P108 at 1.69 Å"], "other_minima": [{"uncorrected_energy_over_this_in_hse06_ev": 0.28, "unpaired_electrons": 0}], "unpaired_electrons_tried_in_either_method": [0, 2], "starts": {"HSE06": 2, "r²SCAN": 15}, "largest_force_ev_per_angstrom": 0.034, "relaxed_positions_of_atoms_that_moved_over_0.15_angstrom": {"O1": [8.22, 12.72, 15.13], "O3": [5.7, 3.68, 6.27], "O4": [2.73, 10.68, 3.16], "O6": [4.79, 9.42, 12.72], "O8": [12.71, 6.86, 3.25], "O9": [9.92, 5.26, 6.84], "O12": [4.91, 4.98, 12.66], "O14": [7.75, 2.74, 4.77], "O15": [4.18, 8.77, 2.25], "O18": [10.1, 7.95, 7.37], "O19": [7.63, 4.13, 8.12], "O21": [10.68, 11.4, 4.56], "O25": [10.62, 8.6, 4.88], "O29": [8.4, 7.0, 5.43], "O31": [10.46, 10.69, 8.18], "O32": [9.4, 5.51, 13.76], "O35": [11.41, 10.03, 1.78], "O36": [4.16, 6.68, 10.55], "O37": [4.37, 10.05, 0.02], "O38": [5.96, 3.82, 3.07], "O39": [11.03, 9.54, 16.52], "O41": [0.76, 9.67, 5.1], "O42": [7.0, 10.72, 13.53], "O43": [9.21, 9.72, 2.84], "O45": [8.48, 9.88, 15.64], "O53": [5.84, 2.13, 8.58], "O60": [1.72, 9.35, 0.89], "O61": [6.2, 7.16, 12.5], "O62": [6.52, 13.57, 13.0], "O65": [8.49, 8.15, 13.52], "O71": [2.21, 4.94, 13.39], "O73": [3.82, 3.13, 4.39], "O79": [12.13, 6.65, 6.41], "O80": [5.08, 5.89, 15.12], "W84": [5.99, 3.79, 8.26], "W85": [6.56, 12.37, 14.17], "W87": [10.26, 6.66, 6.0], "W89": [3.39, 2.62, -0.45], "W93": [5.74, 4.92, 1.52], "W95": [9.91, 10.76, 15.86], "W98": [10.69, 9.11, 8.7], "W100": [10.92, 9.93, 3.78], "W102": [11.46, 5.72, 2.73], "W103": [9.43, 7.03, 14.49], "W106": [3.05, 10.23, 1.39], "P108": [6.82, 11.15, 1.86]}}, {"charge": "0", "unpaired_electrons": 1, "carriers": "on or beside the defect", "formation_energy_in_r2scan_ev": 5.11, "bonds_of_the_added_P": "W at 2.37, W at 2.54 Å", "atoms_with_most_spin": [{"atom": "P108", "spin": 0.73}], "other_minima": [{"uncorrected_energy_over_this_in_hse06_ev": 0.06, "unpaired_electrons": 1}], "unpaired_electrons_tried_in_either_method": [1], "starts": {"HSE06": 2, "r²SCAN": 16}, "largest_force_ev_per_angstrom": 0.028, "relaxed_positions_of_atoms_that_moved_over_0.15_angstrom": {"O1": [8.77, 12.1, 14.72], "O3": [5.89, 3.7, 6.23], "O4": [2.69, 10.6, 3.06], "O5": [12.75, 9.65, 3.73], "O6": [4.72, 9.47, 12.69], "O9": [9.97, 5.16, 6.71], "O13": [14.08, 8.06, 5.35], "O14": [7.8, 2.68, 4.61], "O18": [10.08, 7.87, 7.38], "O19": [7.72, 4.31, 8.16], "O21": [10.51, 11.28, 4.28], "O22": [11.17, 10.82, 14.06], "O25": [10.62, 8.57, 4.88], "O29": [8.41, 6.97, 5.44], "O31": [10.41, 10.61, 8.16], "O35": [11.35, 9.97, 1.57], "O37": [4.69, 10.23, 0.17], "O38": [5.86, 3.71, 3.03], "O41": [0.74, 9.74, 5.03], "O43": [9.25, 9.33, 2.67], "O45": [9.07, 9.41, 15.33], "O46": [13.63, 12.29, 13.94], "O48": [15.47, 7.16, 3.18], "O50": [2.73, 2.4, 1.33], "O53": [6.07, 2.16, 8.53], "O60": [1.97, 9.22, 0.68], "O62": [6.93, 13.44, 13.04], "O67": [13.33, 9.47, 13.9], "O71": [2.19, 4.75, 13.42], "O78": [14.33, 4.95, 4.48], "O79": [12.14, 6.65, 6.42], "O80": [5.09, 5.85, 15.08], "W84": [6.1, 3.83, 8.22], "W87": [10.28, 6.62, 5.94], "W89": [3.35, 2.54, -0.36], "W95": [9.96, 10.87, 15.44], "W100": [10.87, 9.77, 3.63], "W105": [12.94, 11.09, 14.88], "P108": [6.82, 11.21, 2.04]}}, {"charge": "−1", "unpaired_electrons": 0, "lowest_of_the_charges_tried_at_fermi_levels": "above 2.63 eV", "formation_energy_in_r2scan_ev": 6.5, "correction_included_in_hse06_ev": -0.02, "bonds_of_the_added_P": "W at 2.23, W at 2.50 Å", "unpaired_electrons_tried_in_either_method": [0, 2], "starts": {"HSE06": 1, "r²SCAN": 10}, "largest_force_ev_per_angstrom": 0.034, "relaxed_positions_of_atoms_that_moved_over_0.15_angstrom": {"O1": [8.77, 12.09, 14.76], "O3": [5.89, 3.71, 6.29], "O4": [2.76, 10.61, 3.04], "O6": [4.75, 9.45, 12.74], "O9": [9.98, 5.12, 6.69], "O12": [4.72, 4.98, 12.66], "O13": [14.03, 8.12, 5.39], "O14": [7.84, 2.64, 4.75], "O18": [10.09, 7.82, 7.4], "O19": [7.7, 4.4, 8.21], "O21": [10.47, 11.27, 4.33], "O22": [11.14, 10.83, 14.09], "O25": [10.63, 8.55, 4.92], "O28": [2.65, 11.86, 0.74], "O31": [10.38, 10.58, 8.13], "O35": [11.32, 9.95, 1.61], "O36": [4.0, 6.63, 10.54], "O38": [6.02, 3.81, 3.14], "O43": [9.24, 9.3, 2.72], "O45": [9.06, 9.4, 15.38], "O46": [13.58, 12.29, 13.97], "O48": [15.46, 7.23, 3.29], "O50": [2.69, 2.51, 1.38], "O53": [6.1, 2.22, 8.6], "O60": [1.99, 9.21, 0.69], "O61": [6.08, 7.14, 12.47], "O62": [6.95, 13.45, 13.05], "O67": [13.34, 9.48, 13.93], "O70": [7.52, 4.73, 1.2], "O71": [2.11, 4.73, 13.41], "O78": [14.35, 4.98, 4.52], "O80": [5.22, 5.74, 15.18], "W82": [6.17, 2.88, 4.73], "W84": [6.09, 3.89, 8.28], "W86": [5.37, 5.92, 11.2], "W87": [10.29, 6.58, 5.94], "W89": [3.28, 2.44, -0.33], "W93": [5.75, 4.87, 1.55], "W94": [13.06, 7.63, 13.77], "W95": [9.94, 10.87, 15.49], "W100": [10.85, 9.77, 3.67], "W105": [12.91, 11.08, 14.91], "P108": [6.59, 11.21, 2.05]}}]}